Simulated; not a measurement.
{"formula": "CeHf3N4", "space_group": "R-3m", "property": "optical response and colour of a metal", "method": {"name": "r²SCAN", "program": "dft", "known_error": "In our tests on 21 metals, its reflectance near 633 nm missed the measured one by 4 percentage points in the median, but by 19 to 28 in copper, TiN and AuAl₂, and in an earlier test by 38 in VN."}, "notes": ["The spectrum is that of independent particles, without local fields or spin–orbit coupling. The free electrons' damping isn't calculated, but taken as 0.1 eV. The transitions between bands are smeared by 0.1 eV, and their lifetimes, which would smooth peaks and dips, are left out.", "A reflectance is a flat surface's at normal incidence, and the colour is that of its mirror reflection in daylight. They and ε are means over polarisations. The film is free-standing and has that mean ε, and the sunlight is AM1.5G. The sphere is far smaller than the wavelength, and a value for a range is a mean over photon energy.", "Correlation, which makes the electrons of a narrow f band heavier, is left out, so the real plasma energies are probably lower. r²SCAN misplaces the f levels of Ce, so the transitions from or to them are unreliable.", "The lowest plasmon is taken as the first energy at which ε₁ rises through zero with an ε₂ under 2, or under 5 if that zero is sharp. The strongest peak of energy loss can lie far higher.", "The remaining notes are on the crystal's structure and ground state.", "r²SCAN leaves the 4f electron of trivalent Ce at the Fermi level, which can make an insulator a metal. A partly filled 4f shell has several states in r²SCAN, and a calculation can end in one that is up to 0.1 eV per atom above the lowest."], "values": {"unscreened_plasma_energy_of_free_electrons_eV": 4.94, "least_unscreened_plasma_energy_over_polarisations_eV": 4.71, "polarisation_of_plasmon_and_onset": "along c", "lowest_plasmon_eV": 2.98, "interband_onset_eV": null, "width_of_clear_window_above_plasmon_eV": 0.0, "reflectance_percent": {"450 nm": 54, "550 nm": 67, "633 nm": 73, "650 nm": 73}, "permittivity_at_633_nm": {"ε1": -12, "ε2": 9.4}, "interband_ε2": {"0.5 eV": 105, "0.75 eV": 33, "1 eV": 24, "1.25 eV": 17, "1.5 eV": 17, "2 eV": 8.3, "3 eV": 2.4, "5 eV": 4.2}, "plasmonic_quality_−ε1/ε2_at_633_nm": 1.3, "colour_CIELAB": {"L*": 86, "a*": -2, "b*": 13, "C*": 13}, "sunlight_absorbed_by_an_opaque_piece_percent": 31, "daylight_through_a_10_nm_film_percent": 46, "width_of_hyperbolic_range_eV": 0.0, "absorption_of_a_small_sphere_in_water_um2_per_um3": {"400 to 700 nm": 43, "700 to 1350 nm": 5.1}, "mean_interband_ε2_from_800_to_2500_nm": 32}, "structure": {"cell": {"a": 3.238, "c": 33.1}, "sites": [["Ce", "3a", 0, 0, 0], ["Hf", "3b", 0, 0, 0.5], ["Hf", "6c", 0, 0, 0.2467], ["N", "6c", 0, 0, 0.1278], ["N", "6c", 0, 0, 0.3857]], "relaxed_in": "r²SCAN", "starting_structure": "a calculated one, made by putting other elements into a structure from the Materials Project or the Crystallography Open Database and relaxing it with the learned potential PET-OMat"}, "ground_state": {"method": "r²SCAN", "program": "dft", "energy_above_hull_meV_per_atom": 2, "magnetic_order": "none"}, "notes_on_the_results": {"notes": ["The free electrons' plasma energy is 4.94 eV (4.7 across c and 5.4 along c). The plasmon is given for light polarised along c, where the crystal conducts best. With the transitions between bands, the lowest plasmon lies at 2.98 eV, where that polarisation's ε₁ rises through zero and ε₂, with the free electrons' part, is 1.5. By axis, the lowest plasmons are: none under 8 eV (a zero at 3.12 eV is too damped) across c and 2.98 eV along c.", "For light polarised along c, the ε₂ of the transitions between bands is already over 1 at 0.3 eV, the lowest energy that is looked at, so no onset is given. It is over 1 at the plasmon, so no clear window, in which it would stay under 1, opens there.", "Between 0.5 and 5 eV, a small sphere of it in water absorbs with its most prominent peak at 2.71 eV, where its cross-section for each volume is 87 μm² per μm³ and ε is −2.7 + 1.9i for the polarisation that absorbs most. The sphere's plasmon needs ε₁ near −3.5 and a small ε₂.", "From 2.99 eV to 3.12 eV, ε₁ is negative for one polarisation and positive for another. But to count as hyperbolic it has to be larger in size than ε₂ in both, and no such range is 0.05 eV wide. Within that stretch it comes nearest at 3.04 eV, where ε is −0.84 + 3.0i across c and 0.49 + 1.5i along c."]}, "run_times": {"this_property": ["r²SCAN single point with independent-particle optics (8 atoms, 675 k-points, 116 bands, k·p interpolation between the k-points): 94 s on 4 vCPUs (Intel Xeon)."]}}